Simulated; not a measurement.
{"fragment": "Si3H8", "formula": "Si3H8", "covered_by": "CH2CHCH2*, 2 in the cell, or 1.7 a nm²", "face": "NiSi(111)", "about": "Part of a network of reactions for the thermal atomic layer deposition of NiSi on itself. The slab was cut from the crystal at rev-vdW-DF2's lattice (a = 5.156, b = 3.364, c = 5.600 Å), and is 8.2 Å thick, with its lowest 57% of atoms held and Ni and Si outermost. In rev-vdW-DF2 it had the lowest surface energy, by only 1 to 3%, of 39 endings of 9 low-index faces that aren't polar, each in its smallest cell, at chemical potentials midway between those of the film's equilibria with its two neighbouring solids. In rev-vdW-DF2's tests of this slab with Cl, CO and an adatom, a finer k-mesh than the energies' moved an energy of adsorption by up to 0.01 eV (0.8%), a wider cell (where the site was the same) by 0.009 eV (0.7%), and more held layers by 0.03 eV (2.3%), where the percentages are of those energies' mean size.", "method": "Plane-wave PAW DFT in our DFT code. rev-vdW-DF2 made the structures and vibrations, from starts that learned potentials proposed, and r²SCAN+rVV10, optB88-vdW and RPBE are single points on those structures. optB88-vdW is close kin to rev-vdW-DF2, so their agreement shows little. RPBE has no dispersion, so it binds large fragments too weakly, to the slab and to each other. A star marks what is adsorbed. Energies are electronic, with no zero-point energy unless they say so. PET-MAD ran with D3 dispersion. The slab is Ni42Si48, with its lowest 51 atoms held, in a cell of 1.16 nm² by 27.5 Å, with a dipole correction. Its k-mesh is 2×2 shifted for structures and 3×3 shifted for energies, which are extrapolated from a Gaussian smearing of 0.2 eV. Each energy had a search for lower electronic states. rev-vdW-DF2's also tested for a magnet, and the other methods have spin only where it found one. In a bond or a structure the slab's atoms are marked (s) and the layer's (l), and z is from the slab's highest atom under the layer alone. Atoms count as bonded within 1.22 times the sum of their covalent radii plus 0.1 Å, and hollows of different stacking aren't told apart. Wavenumbers are with the slab held still, so by the reduced mass the stretch of a bond to one of its atoms is too low, by up to about half where that atom is much the lighter. The layer is held still too, so the stretch of a heavy atom's bond to one of its light atoms can be several times too low. The layer's copies are spectators, and whatever the equation names is added to them. Every structure has that same count, which stay whole on the slab but are arranged anew, and its energy is taken against the layer alone, as its own search arranged it, which needn't be the lowest way. What is added can squeeze the spectators into the rest of a small cell, which can cost more than on a wide face at this coverage. Only a metal atom that is added, bare or in a complex, may bond to spectators, and not if one of its ligands is their like. Any other bond to one counts as another species, and so as another step. Whether such a layer would form, or last at a process's temperature, isn't tested here.", "the_layer_alone_in_rev-vdW-DF2": {"copies_by_their_bonds": {"C to 1 Si (×3)": 2}}, "known_errors": ["Against 9 binding energies of H, O and small molecules on Ru, Rh and Ir, derived from measurements, the mean absolute error was 0.33 eV (29% of the mean size) in rev-vdW-DF2, 0.49 (43%) in r²SCAN+rVV10, 0.33 (29%) in optB88-vdW and 0.29 (25%) in RPBE. In rev-vdW-DF2, all of them were too strong. RPBE's error is mostly that of NH₃ and two alkanes, which it binds too weakly or not at all. In rev-vdW-DF2, 7 differences between them of over 0.2 eV (0.61 on average) were 25% off, and 100% had the right sign. So rev-vdW-DF2 missed our pass mark (0.2 eV and 25%, with differences under 50% off and 85% right in sign). Trends between faces are barely tested. No measured case had a halogen, a precursor or a large ligand, or was on Mo or a compound.", "That check is of clean faces. Among spectators only two values were checked, water's binding among O on Ru and CO's barrier to burning among O on Rh (with 0.44 of a layer, against the measured 0.5), and the mean absolute error was 0.18 eV (20% of the mean size) in rev-vdW-DF2, 0.33 (37%) in r²SCAN+rVV10, 0.18 (21%) in optB88-vdW and 0.27 (30%) in RPBE. These are too few for a pass.", "A lower arrangement may exist. A fragment that is no step's reactant has seldom had such a start.", "Of 161 random states and tops on covered faces, a search twice as long from another seed found one lower by over 0.1 eV for 29 (18%), by 1.12 eV at most, and only a higher one for 25. It found one for 1 of the 2 that had none.", "In 14 random cases with no spin in the narrower cells, VASP's r²SCAN+rVV10 gave the saddles' heights over their two ends within 0.008 eV of this program's on average (1.0% of their mean size), and 0.04 eV at worst."], "search": "The learned potential PET-MAD relaxed 56 starts, and then 32 changes to the lowest. The starts brought the free molecule down onto the layer or into a hole in it, or took its poses from the clean face, so a lower form may lie behind a barrier. Some were set aside, as it broke up (4 starts). Another learned potential relaxed the lowest again. DFT relaxed 6 of the proposed structures.", "reaction": "Si3H8(g) → Si3H8*", "its_energy_eV": {"covered": {"rev-vdW-DF2": -0.63, "r²SCAN+rVV10": -0.61, "optB88-vdW": -0.76, "RPBE": 0.32, "range": "1.08 eV, 186% of their mean size (0.15 eV without RPBE)", "signs": "differ, but only by RPBE's"}, "clean": {"rev-vdW-DF2": -0.6, "r²SCAN+rVV10": -0.63, "optB88-vdW": -0.67, "RPBE": 0.28}}, "rise_from_the_clean_face_eV": {"rev-vdW-DF2": -0.03, "r²SCAN+rVV10": 0.02, "optB88-vdW": -0.09, "RPBE": 0.05, "range": "0.14 eV, of values near zero (0.11 eV without RPBE)", "signs": "differ, but only by RPBE's"}, "entrance": "PET-MAD pressed the molecule through the layer onto the slab and lifted it off in several ways, and DFT relaxed only the highest point of the lowest one or two, with the height of its centre held and springs that keep its bonds from stretching far, which can raise it. A point whose layer then moved by over 0.8 Å is passed over, so the easiest way in may be lower. It lay 4.4 Å from the slab, and at -0.20 eV against the free molecule in rev-vdW-DF2. So no clear barrier over the gas was seen, but the potential may hide one further in.", "in_rev-vdW-DF2": {"bonded": "it lies clear of the slab", "bonded_on_the_clean_face": "no bond to the slab", "bonds_to_the_slab_Å": "none, and the nearest contact is 2.70 Å", "own_bonds_Å": {"Si1–H2": 1.5, "Si1–H3": 1.5, "Si1–H4": 1.49, "Si1–Si5": 2.35, "Si5–H6": 1.5, "Si5–H7": 1.51, "Si5–Si8": 2.35, "Si8–H9": 1.5, "Si8–H10": 1.5, "Si8–H11": 1.49}, "bader_charge_e": -0.06, "bader_charges_e": {"Si1": 1.95, "Si5": 1.24, "Si8": 1.93}, "work_function_eV": {"the_layer_alone": 4.2, "with_it": 4.24}, "wavenumbers_cm-1": "28 42 48 54 69 96 107 149 164 328 375 398 427 443 542 554 619 669 830 841 884 894 906 909 914 2040 2106 2125 2131 2135 2142 2151 2151", "to_the_nearest_spectators_Å": ["H9–H(l) 2.41", "Si1–H(l) 3.18"], "structure_Å": "Si1 0.00 0.00 3.67; H2 0.07 -0.16 5.16; H3 1.26 0.66 3.20; H4 -0.09 -1.36 3.06; Si5 -1.90 1.28 3.16; H6 -2.02 2.39 4.17; H7 -1.76 1.94 1.82; Si8 -3.82 -0.07 3.32; H9 -3.71 -1.29 2.46; H10 -3.93 -0.53 4.75; H11 -5.08 0.66 2.97; H(l) -2.66 -3.41 2.00; H(l) 2.31 -1.70 2.29"}, "doubts": ["Some of these results are doubtful; see the notes after them."], "notes_on_the_results": {"doubts": ["In rev-vdW-DF2 3 of 5 starts of Si3H8* on the clean face didn't stay as they were. The lowest of those became SiH3SiH2SiH2* + H*, 0.87 eV below the given state, which may be short-lived."]}, "run_times": ["a search for a fragment's layers with the learned potential PET-MAD (154 atoms): 4,420 s on 16 vCPUs (AMD EPYC).", "anneals by molecular dynamics, and relaxations with a learned potential, and not DFT (106 atoms): 54 s on one shared H100.", "relaxations with a learned potential, and not DFT, 2 runs (106 to 117 atoms): 1 to 2 s each on one shared H100.", "rev-vdW-DF2 relaxation of a slab in our DFT code, 9 runs (106 to 117 atoms): 80 to 698 s each on 16 vCPUs (AMD EPYC, Intel Xeon).", "rev-vdW-DF2 single point on a slab in our DFT code, with a search for lower electronic states, 7 runs (106 to 117 atoms): 51 to 554 s each on 16 vCPUs (AMD EPYC, Intel Xeon).", "a search for a fragment's poses with the learned potential PET-MAD (101 atoms): 1,032 s on 16 vCPUs (AMD EPYC).", "a search for a fragment's poses among spectators with the learned potential PET-MAD (117 atoms): 905 s on 16 vCPUs (AMD EPYC).", "r²SCAN+rVV10 single point on a slab in our DFT code, with a search for lower electronic states, 4 runs (106 to 117 atoms): 193 to 233 s each on 16 vCPUs (AMD EPYC).", "optB88-vdW single point on a slab in our DFT code, with a search for lower electronic states, 4 runs (106 to 117 atoms): 52 to 116 s each on 16 vCPUs (AMD EPYC, Intel Xeon).", "RPBE single point on a slab in our DFT code, with a search for lower electronic states, 4 runs (106 to 117 atoms): 47 to 111 s each on 16 vCPUs (AMD EPYC, Intel Xeon).", "rev-vdW-DF2 force constants of an adsorbate by finite differences in our DFT code, 2 runs (117 atoms): 364 to 909 s each on 16 vCPUs (AMD EPYC, Intel Xeon).", "rev-vdW-DF2 relaxation with a molecule's height held in our DFT code, with the learned potential PET-MAD choosing the steps, 2 runs (117 atoms): 74 to 110 s each on 16 vCPUs (AMD EPYC, Intel Xeon)."]}